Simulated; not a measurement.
{"formula": "AgNiO2", "space_group": "P6_3/mmc", "property": "magnetic moments under pressure", "method": {"name": "r²SCAN+U (U = 2.4 eV on Ni), from cells of slightly less and more volume with the shape and atoms relaxed, at 0 K", "program": "dft", "known_error": "In our tests of r²SCAN on three strongly magnetic metals, the net moment's fall with pressure was within 12% of the measured one in two of them, but three times too small in YFe₂, and in 29 crystals whose d ln m/d ln V was 1 or more, another meta-GGA found no magnetic order in half, and typically differed by a factor of two in the rest."}, "notes": ["The remaining notes are on the crystal's structure and ground state.", "r²SCAN+U can choose the wrong magnetic order, or give one to a crystal that really has none."], "caution": "The crystal's structure or ground state is in some doubt; see the notes after the results.", "values": {"log_moment_slope_with_log_volume": 1.12, "hydrostatic_bulk_modulus_GPa": 148}, "structure": {"cell": {"a": 2.947, "c": 12.202}, "sites": [["Ag", "2c", "1/3", "2/3", 0.25], ["Ni", "2a", 0, 0, 0], ["O", "4f", "1/3", "2/3", 0.0815]], "relaxed_in": "r²SCAN+U (U = 2.4 eV on Ni)", "starting_structure": "a calculated one from the Materials Project"}, "ground_state": {"method": "r²SCAN+U", "program": "dft", "energy_above_hull_meV_per_atom": 0, "magnetic_order": "ferromagnetic"}, "notes_on_the_results": {"notes": ["With 2% less and more volume (steps of 0.02 in ln V), and the shape and atoms relaxed, in the same magnetic order, the pressure changes by +3.09 and −2.81 GPa, which is a bulk modulus of 148 GPa. Each 1% of volume changes a by 0.43% and c by 0.14%.", "The integral of the spin density's size, which is 0.42 μB per atom, changes by −2.21% when squeezed and by +2.26% when stretched, so d ln m/d ln V is 1.12. The net moment doesn't change.", "The remaining notes are on the crystal's structure and ground state.", "The crystal comes out as a metal with its U, which suits insulators: a U favours moments, and an order of charges or orbitals that would open a gap can be missed."]}, "run_times": {"this_property": ["r²SCAN+U relaxation in a fixed cell, 5 runs (8 atoms, 1,156 k-points, spin-polarised): from 14 s (2 steps) to 22 s (3 steps) on 16 vCPUs (AMD EPYC), summing to 86 s."]}}